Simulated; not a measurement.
{"step": "CH3C(CH3)CH3* → CH3C(CH2)CH3* + H*", "face": "TiN(100)", "about": "Part of a network of reactions for the thermal atomic layer deposition of TiN on itself. The slab was cut from the crystal at rev-vdW-DF2's lattice (a = 4.230 Å), and is 6.4 Å thick, with its lowest 50% of atoms held and N and Ti outermost. In rev-vdW-DF2 it had the lowest surface energy of 6 endings with the film's own formula, of 6 low-index faces that aren't polar, each in its smallest cell. In rev-vdW-DF2's tests of this slab with Cl, CO and an adatom, a finer k-mesh than the energies' moved an energy of adsorption by up to 0.03 eV (1.4%), a wider cell (where the site was the same) by 0.010 eV (0.5%), and more held layers by 0.12 eV (6.2%), where the percentages are of those energies' mean size. Its low work function can bring the program's warning of density in the vacuum, but 7.5 Å more vacuum moved the energies of NH₃, NH₂ and Br by under 0.001 eV (0.1% of their binding). Vibrations are taken on a rigid slab, so by the reduced mass the stretch of a bond to one of its N, other than H's, can be a quarter or more too low.", "method": "Plane-wave PAW DFT in our DFT code. rev-vdW-DF2 made the structures and vibrations, from starts that learned potentials proposed, and r²SCAN+rVV10, optB88-vdW and RPBE are single points on those structures. optB88-vdW is close kin to rev-vdW-DF2, so their agreement shows little, and RPBE has no dispersion, so it binds large fragments too weakly. A star marks what is adsorbed. Each fragment is alone in its cell on a clean face, where a film that grows is crowded and rough. Energies are electronic, with no zero-point energy unless they say so. The slab is Ti48N48, with its lowest 48 atoms held, in a cell of 1.07 nm² by 25 Å, with a dipole correction. Its k-mesh is 2×2 shifted for structures and 3×3 for energies, which are extrapolated from a Gaussian smearing of 0.2 eV. Each energy had a search for lower electronic states. rev-vdW-DF2's also tested for a magnet, and the other methods have spin only where it found one. Wavenumbers are with the slab held still, so by the reduced mass the stretch of a bond to one of its atoms is too low, by up to about half where that atom is much the lighter. Reactants and products are each at their lowest found, and apart, from runs that aren't among those timed here. Atoms count as bonded within 1.22 times the sum of their covalent radii plus 0.1 Å, and hollows of different stacking aren't told apart.", "search": "The learned potential PET-MAD began 18 scans and 40 guesses with the bonds half made, and refined the lowest, which it also tried at 24 other places. Another learned potential climbed from 32 copies of the lowest tops. DFT tried 3 of the lowest paths, and a lower one may exist. Moves between sites and conformers are taken to be faster than the step. One calculator jumped between all these structures, which is the likely cause of any warning on its trajectory's energy.", "known_errors": ["Against 15 barriers of small molecules on Ru, Rh, Ir and NiAl, derived from measurements (three are those of functionals that match molecular beams, one of them RPBE), the mean absolute error was 0.41 eV (46% of the mean size) in rev-vdW-DF2, 0.50 (55%) in r²SCAN+rVV10, 0.35 (39%) in optB88-vdW and 0.16 (18%) in RPBE. On average rev-vdW-DF2 put the 7 from the gas 0.56 eV (77%) too low, the 5 splittings on the surface 0.29 eV (31%) too low and the 3 recombinations 0.28 eV (22%) too high. In rev-vdW-DF2, 29 differences between them of over 0.2 eV (0.87 on average) were 58% off, and 86% had the right sign. So rev-vdW-DF2 missed our pass mark (0.2 eV and 25%, with differences under 50% off and 85% right in sign). RPBE met it. Trends between faces are barely tested. No measured case had a halogen, a precursor or a large ligand, or was on Mo or a silicide.", "A random 162 steps were searched again on PET-MAD alone, about three times as hard and from another seed. In rev-vdW-DF2 its top was over 0.1 eV lower (about 14% of a typical barrier) in 24, and that much higher in 11. Only 10 of the lower ones were converged saddles that lead to the products, and those were at most 0.5 eV lower.", "As a test of the program alone, VASP made r²SCAN+rVV10 single points on the same structures for 1099 steps of smaller fragments without spin. Its barriers differed from our DFT code's by a mean 0.004 eV (0.6% of their mean size), and by at most 0.03."], "outcome": "The top is a saddle that was converged on DFT's forces, with a negative curvature along its mode. DFT relaxations from its two sides gave the structures before and after it. Those could stop at 0.05 eV/Å, so either may be a shelf and no true minimum.", "top_above_the_reactants_eV": {"rev-vdW-DF2": 1.38, "r²SCAN+rVV10": 1.57, "optB88-vdW": 1.39, "RPBE": 1.15, "range": "0.42 eV, 31% of their mean size (0.19 eV without RPBE)"}, "reaction_energy_eV": {"rev-vdW-DF2": 0.58, "r²SCAN+rVV10": 0.62, "optB88-vdW": 0.54, "RPBE": 0.56, "range": "0.08 eV, 14% of their mean size (0.08 eV without RPBE)", "signs": "agree"}, "rates": {"about": "By transition-state theory, at kT/h over the highest in free energy of the top and the two sides, with no tunnelling, diffusion or count of equivalent paths. Where two fragments meet, a constant is per site, and is to be multiplied by both coverages. The adsorbate's atoms vibrate harmonically on a rigid slab, with imaginary modes and those under 50 cm⁻¹ raised to that, which understates the entropy of what is loosely bound.", "°C": [200, 300, 400], "forward": {"rev-vdW-DF2_zero_point_change_to_the_top_eV": -0.2, "rev-vdW-DF2_prefactor_over_the_top_at_300_°C_per_s": "7.3e+13", "log10_rate_constant_per_s": {"rev-vdW-DF2": [1.2, 3.5, 5.1], "r²SCAN+rVV10": [-0.9, 1.8, 3.7], "optB88-vdW": [1.1, 3.4, 5.1], "RPBE": [3.6, 5.5, 6.9], "range": [4.5, 3.7, 3.2], "range_without_RPBE": [2.1, 1.7, 1.4]}}, "backward": {"rev-vdW-DF2_zero_point_change_to_the_top_eV": -0.08, "rev-vdW-DF2_prefactor_over_the_top_at_300_°C_per_s": "9.6e+12", "log10_rate_constant_per_s": {"rev-vdW-DF2": [5.3, 6.7, 7.7], "r²SCAN+rVV10": [3.6, 5.3, 6.5], "optB88-vdW": [4.8, 6.2, 7.3], "RPBE": [7.6, 8.6, 9.2], "range": [4.0, 3.3, 2.7], "range_without_RPBE": [1.7, 1.4, 1.2]}}}, "in_rev-vdW-DF2": {"apart": {"CH3C(CH3)CH3*": "C to 1 Ti", "CH3C(CH2)CH3*": "no bond to the slab", "H*": "H to 1 Ti"}, "along_the_path": {"before": {"eV_against_the_top_on_the_structures_mesh": -0.29, "parting_C6–H7_Å": 1.15, "bonded": "no bond to the slab"}, "top": {"eV_against_the_top_on_the_structures_mesh": 0.0, "parting_C6–H7_Å": 1.58, "bonded": "H to 1 Ti"}, "after": {"eV_against_the_top_on_the_structures_mesh": -0.89, "parting_C6–H7_Å": 3.08, "bonded": "H to 1 Ti"}}, "at_the_top": {"bonds_to_the_slab_Å": {"H7–Ti(s)": [1.89]}, "own_bonds_Å": {"C1–C5": 1.48, "C5–C6": 1.38, "C5–C10": 1.49}, "bader_charge_e": -0.39, "bader_charges_e": {"C1": 0.03, "C5": -0.01, "C6": -0.02, "C10": 0.03}, "work_function_eV": {"clean": 3.17, "with_it": 3.48}, "d_band_centre_of_the_bonded_atoms_when_clean_eV": 0.79, "largest_move_of_a_slab_atom_Å": 0.14, "wavenumbers_cm-1": "733i 34 47 64 110 122 170 205 273 369 414 470 484 725 815 885 916 964 1014 1026 1045 1222 1269 1324 1332 1373 1380 1397 1412 1432 1556 2620 2699 2932 2934 2998 3010 3019 3096", "structure_Å": "C1 0.00 0.00 3.23; H2 -0.74 -0.57 3.83; H3 1.00 -0.41 3.42; H4 -0.27 -0.26 2.17; C5 -0.07 1.47 3.45; C6 1.08 2.23 3.36; H7 1.55 2.45 1.87; H8 2.04 1.76 3.60; H9 1.03 3.30 3.57; C10 -1.42 2.08 3.35; H11 -2.14 1.66 4.08; H12 -1.41 3.17 3.48; H13 -1.89 1.88 2.35; Ti(s) 1.70 2.45 -0.01"}}, "run_times": ["a search for a fragment's poses with the learned potential PET-MAD (109 atoms): 309 s on 16 vCPUs (AMD EPYC).", "a search for a step's saddles with the learned potential PET-MAD (109 atoms): 989 s on 16 vCPUs (Intel Xeon).", "rev-vdW-DF2 search for a saddle and its ends in our DFT code, with the learned potential PET-MAD choosing the steps, 2 runs (109 atoms): 1,022 to 1,125 s each on 16 vCPUs (Intel Xeon).", "rev-vdW-DF2 relaxation of a slab in our DFT code (96 atoms): 72 s on 16 vCPUs (Intel Xeon).", "rev-vdW-DF2 single point on a slab in our DFT code, with a search for lower electronic states, 3 runs (96 to 109 atoms): 53 to 352 s each on 16 vCPUs (AMD EPYC, Intel Xeon).", "r²SCAN+rVV10 single point on a slab in our DFT code, with a search for lower electronic states, 2 runs (96 to 109 atoms): 141 to 194 s each on 16 vCPUs (AMD EPYC).", "optB88-vdW single point on a slab in our DFT code, with a search for lower electronic states, 2 runs (96 to 109 atoms): 53 to 111 s each on 16 vCPUs (AMD EPYC, Intel Xeon).", "RPBE single point on a slab in our DFT code, with a search for lower electronic states, 2 runs (96 to 109 atoms): 54 to 125 s each on 16 vCPUs (AMD EPYC, Intel Xeon).", "searches for saddles and their ends with a learned potential, and not DFT (109 atoms): 25 s on one shared H100.", "rev-vdW-DF2 force constants of an adsorbate by finite differences in our DFT code, 3 runs (109 atoms): 404 to 1,084 s each on 16 vCPUs (AMD EPYC, Intel Xeon)."]}